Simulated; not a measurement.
{"formula": "ThSe", "space_group": "Fm-3m", "property": "Bader charges", "method": {"name": "r²SCAN+rVV10, with Bader's analysis of the density", "program": "our DFT code", "known_error": "In our tests on over 100 crystals, our DFT code's and VASP's mean charges of an element differed by 0.01 e in the median, and by about 0.3 e at most, in perchlorates, where our DFT code's match a calculation with all the electrons."}, "notes": ["A Bader charge is not an oxidation state: in a salt it's usually smaller, and in an alloy it also counts how the atoms share the space.", "Our own script averages the atoms' charges, and gives any maximum of the density on a bond between two like atoms of a non-metal or metalloid to those atoms.", "Electrons between the atoms, as in an electride, count as an atom's unless the density has a maximum there.", "The values leave out spin–orbit coupling.", "The remaining notes are on the crystal's structure and ground state.", "A real form can lie above another if it is made at high pressure or temperature. DFT can also misrank two forms, as r²SCAN puts rutile above anatase, and hcp Co above bcc."], "structure": {"cell": {"a": 5.922}, "sites": [["Th", "4a", 0, 0, 0], ["Se", "4b", 0.5, 0.5, 0.5]], "relaxed_in": "r²SCAN+rVV10", "starting_structure": "a measured one from the Crystallography Open Database"}, "values": {"mean_charges_e": {"Th": 1.68, "Se": -1.68}, "mean_basin_volumes_Å3": {"Th": 24.0, "Se": 27.9}}, "ground_state": {"method": "r²SCAN+rVV10", "program": "our DFT code", "energy_above_hull_meV_per_atom": 7, "magnetic_order": "none"}, "notes_on_the_results": {"notes": ["The remaining notes are on the crystal's structure and ground state.", "The crystal lies 7 meV per atom above another structure of this formula, one from our own calculations in space group P4/nmm."]}, "run_times": {"this_property": ["Our DFT code, r²SCAN+rVV10 single point with Bader charges (2 atoms, 16×16×16 k-mesh): 5 s on 4 vCPUs (AMD EPYC)."]}}